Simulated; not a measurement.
{"formula": "ZrSi", "space_group": "Pnma", "property": "dilute substitutional solute", "of": {"solute": "As"}, "method": {"name": "r²SCAN supercell, relaxed in a fixed cell and corrected for its strain", "program": "dft", "known_error": "In pure non-magnetic metals, plain r²SCAN missed 22 measured heats of solution by 0.13 eV on average and up to 0.5, 32 changes of volume by 0.6 Å³ and up to 3.8, with transition metals' the worst, and 18 bindings with a vacancy by 0.07 eV and up to 0.2, and all three heats at saturation were 0.3 to 0.7 eV too high; no compound was checked."}, "notes": ["One atom of As took the place of one of Si or Zr in a supercell of 48 atoms that repeats every 9.6 Å, and the atoms were relaxed in the fixed cell. Each of two unlike sites was calculated."], "structure": {"cell": {"a": 7.006, "b": 3.794, "c": 5.317}, "sites": [["Zr", "4c", 0.1755, 0.25, 0.125], ["Si", "4c", 0.0428, 0.25, 0.637]], "relaxed_in": "r²SCAN", "starting_structure": "a calculated one from the Materials Project"}, "values": {"replaces": "Si", "heat_of_solution_from_its_element_eV": -1.08, "chemical_potential_of_the_replaced_atom_for_that_heat_from_its_element_eV": -1.24, "heat_of_solution_at_saturation_eV": 0.86, "change_of_volume_Å3_per_solute_atom": 1.8}, "ground_state": {"method": "r²SCAN", "program": "dft", "energy_above_hull_meV_per_atom": 0, "magnetic_order": "none"}, "notes_on_the_results": {"notes": ["Its heat of solution on Si is −1.08 eV, counted from black As (space group Cmce, not its usual form), so dissolving it gives off heat. That is for the growth of the host that favours the solute most, with a chemical potential, counted from the element at 0 K, of −1.24 eV for Si, in equilibrium with solid Zr₅Si₄ from the Materials Project. The heat would be 2.06 eV on Zr, in the growth that favours each. So those differences needn't be site preferences. The As prefers the site of Si to that of Zr by 4.37 eV where the host is grown poorest in Si, and the site of Si to that of Zr by 1.92 eV where it is poorest in Zr. At saturation the heat on Si is 0.86 eV, with chemical potentials, counted from the elements at 0 K, of −0.72 eV for As and −0.01 eV for Si, in equilibrium with solid ZrAs from the Materials Project. The higher the heat at saturation, the less dissolves.", "With the As on Si, relaxing moves the nearest atoms: 2 Si by 0.08 Å outwards; 7 Zr by 0.01 Å outwards on average. The As ends 0.07 Å off the site, and as nearest neighbours has 2 Si at 2.59 Å and 7 Zr at 2.73 to 2.96 Å. By the cell's stress and the host's bulk modulus, each atom of As would swell the crystal by 1.8 Å³, or 10% of a mean atom's volume. This state has no moments, and no run started with one on the solute.", "On Zr the As would change the volume by +3.6 Å³, ends 0.74 Å off the site, and has 1 Si at 2.32 Å.", "No site between the atoms was calculated. Each cell was relaxed again after the As had been pushed 0.3 Å off its place, so that no symmetry could hold it. That gained no more than 0.02 eV. A lower form may still have been missed. Zero-point motion and the entropy of vibrations are left out."]}, "run_times": {"this_property": ["Choice of a supercell: 2 s on 16 vCPUs (AMD EPYC).", "r²SCAN single point, 3 runs (8 atoms, 1,080 k-points): 52 to 62 s each on 4 vCPUs, summing to 2.8 min.", "r²SCAN relaxation in a fixed cell, 6 runs (48 atoms, 24 k-points): from 26 s (4 steps) to 49 s (6 steps) on 16 vCPUs (AMD EPYC), summing to 3.9 min.", "r²SCAN single point, 4 runs (48 atoms): from 49 s (24 k-points, spin-polarised) to 2.6 min (180 k-points) on 16 vCPUs (AMD EPYC), summing to 6.6 min.", "Together these used 3.0 vCPU-hours.", "Its runs, timed or not, include those on the perfect crystal, but not any shared ones behind its elements' energies and its competing phases."]}}